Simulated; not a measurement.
{"formula": "YFe2SiC", "space_group": "Cmcm", "property": "a calculation that gave no result", "of": {"calculation": "magnetocrystalline anisotropy", "settings": {"functional": "r2SCAN", "self-consistent": false}}, "method": {"name": "magnetocrystalline anisotropy, for the crystal as relaxed in r²SCAN", "program": "dft"}, "notes": ["The remaining notes are on the crystal's structure and ground state.", "r²SCAN can give a metal moments that are too large, or that the real one lacks, and can choose the wrong order."], "structure": {"cell": {"a": 3.607, "b": 10.672, "c": 7.05}, "sites": [["Y", "4c", 0, 0.4579, 0.25], ["Fe", "8f", 0, 0.1665, 0.0548], ["Si", "4c", 0, 0.7332, 0.25], ["C", "4a", 0, 0, 0]], "relaxed_in": "r²SCAN", "starting_structure": "a calculated one from the Materials Project"}, "ground_state": {"method": "r²SCAN", "program": "dft", "energy_above_hull_meV_per_atom": 0, "magnetic_order": "antiferromagnetic"}, "notes_on_the_results": {"notes": ["The anisotropy is not settled, since spin–orbit coupling cants the spins or mixes the levels too strongly for second variation to hold. Second variation gives K = 252.37 MJ/m³, which isn't given as a value. Spin–orbit coupling is added to the collinear state by second variation. In r²SCAN the spin moments within atomic spheres are Fe ±1.85, Si ±0.09 μB. The finest k-mesh has 1,296 points, with 152 empty bands and a smearing of 0.1 eV."]}, "run_times": {"this_calculation": ["r²SCAN single point with force-theorem magnetic anisotropy, 2 runs (20 atoms, 162 k-points, spin-polarised): 69 s and 4.3 min (1,296-point k-mesh for the non-self-consistent bands) on 16 vCPUs (AMD EPYC).", "pymatgen, Ewald sums of magnetic dipoles: 1 s on 4 vCPUs (Intel Xeon).", "Together these used 88 vCPU-minutes."]}}